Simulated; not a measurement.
{"formula": "Fe6AlGe", "space_group": "P-6m2", "property": "magnetic ground state among collinear orders", "method": {"name": "r²SCAN", "program": "dft", "known_error": "On metals of V to Ni other than oxides and halides in our tests, it told rightly whether a magnet has a net moment or is an antiferromagnet in 82 of 96, made strong magnets' net moments 14% too large on average, and gave moments to 13 of 22 that have no magnetic order. Its competing phases and elements may have used any of our builds. Put on one zero, their energies agreed within 0.13 meV per atom in nine of ten, but about one magnetic run in fifty ended in another state."}, "notes": ["The moments are spins alone, and a site's is that within a sphere whose radius is about 0.4 of its atom's shortest bond.", "A label such as Fe1 counts that element's sites, in the structure's order.", "Moments that are too large can reverse the polarisation's sign, as they do in iron.", "r²SCAN puts the magnetic metals Cr, Fe and Co too low in energy beside many of their compounds, so one that has been made can seem unstable, most of all where that element is among its competing phases.", "In our tests r²SCAN made most magnetic metals' net moments too large, a few by over half. A weak moment can be several times too large, and even a large one may not be real."], "caution": "Some of these results are doubtful; see the notes after them.", "structure": {"cell": {"a": 5.167, "c": 4.225}, "sites": [["Fe", "3j", 0.5063, 0.4937, 0], ["Fe", "3k", 0.8267, 0.1733, 0.5], ["Al", "1a", 0, 0, 0], ["Ge", "1d", "1/3", "2/3", 0.5]], "relaxed_in": "r²SCAN", "starting_structure": "a calculated one from the Alexandria database"}, "values": {"magnetic_order": "ferromagnetic", "kind_of_order_is_decided_in_this_method": true, "net_moment_μB_per_formula_unit": 15.05, "magnetisation_T": 1.8, "site_moments_μB": {"Fe1": 2.65, "Fe2": 2.65, "Al": -0.17, "Ge": -0.13}, "spin_polarisation_at_fermi_level_percent": -25, "list_of_orders": [{"order": "parallel spins", "energy_meV_per_magnetic_atom": 0}, {"order": "spins opposed in none of the Fe2–Fe2 pairs at 2.48 Å, none of the Fe1–Fe2 pairs at 2.55 Å and 2/3 of the Fe1–Fe1 pairs at 2.68 Å", "energy_meV_per_magnetic_atom": 61}, {"order": "spins opposed in none of the Fe2–Fe2 pairs at 2.48 Å, half of the Fe1–Fe2 pairs at 2.55 Å and none of the Fe1–Fe1 pairs at 2.68 Å", "energy_meV_per_magnetic_atom": 132}]}, "ground_state": {"method": "r²SCAN", "program": "dft", "energy_above_hull_meV_per_atom": 49}, "notes_on_the_results": {"notes": ["By their coarse meshes of k-points, the list's energies can be several meV off.", "The polarisation is averaged over about 0.1 eV, and is negative since it favours the minority spin.", "Another structure of this formula, one built by analogy with a form of Ni₆AlGe, in space group P4/mmm, lies 44 meV per atom below the crystal.", "This is the lowest state found from ten collinear starts. The list's distances and energies, per Fe, are from rougher runs with fewer k-points, on the structure relaxed from parallel spins. With the two compared states relaxed and with the full k-points, the best other state lies 58 meV per Fe higher. The list leaves out further states, from +207 up."]}}